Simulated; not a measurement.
{"material": "amorphous Al₈₀Mg₁₄Zr₆ oxide", "nominal_atomic_percent": {"Al": 32.52, "Mg": 5.69, "O": 59.35, "Zr": 2.44}, "how_its_cells_were_made": "The learned potential PET-MAD-S 1.6 cooled 6 melts of about 98 atoms (starting temperature 3000 to 3300 K) at 66 to 73 K/ps, with its pressure corrected to DFT's, to 45% of their starting temperature, and then to 300 K in a few ps. VASP, in r²SCAN+rVV10 without spin, then relaxed each glass's atoms and volume at 0 K. Springs kept the hot anions from pairing. So fast a quench leaves more disorder than a real glass has, and the composition may really crystallise or unmix.", "cell": "Number 2 of 6. One cell's values scatter about the glass's.", "atoms_in_the_cell": {"Al": 32, "Mg": 5, "O": 59, "Zr": 3}, "structure": {"method": "A learned potential's quench, last relaxed in r²SCAN+rVV10 by our DFT code.", "cubic_cell_side_angstrom": 10.346, "positions_angstrom": {"Al": [[5.66, 4.72, 3.62], [1.62, 9.24, 0.6], [9.77, 2.06, 1.91], [3.61, 4.63, 1.01], [4.43, 3.24, 6.47], [6.94, 2.75, 1.03], [4.43, 8.5, 9.83], [9.14, 3.36, 6.34], [2.18, 8.26, 6.14], [8.44, 9.97, 3.47], [8.83, 1.59, 9.19], [7.11, 7.2, 4.99], [1.75, 1.66, 9.3], [1.61, 6.67, 10.18], [5.58, 9.31, 3.37], [7.89, 9.13, 8.36], [9.26, 7.03, 10.22], [4.03, 1.41, 0.07], [5.25, 8.41, 6.66], [6.76, 3.9, 8.5], [4.7, 0.57, 7.85], [3.5, 0.35, 5.02], [10.1, 5.9, 5.38], [7.68, 6.19, 7.62], [0.39, 3.98, 0.31], [1.84, 2.55, 4.9], [2.92, 8.02, 3.17], [3.12, 5.42, 5.11], [1.06, 10.12, 3.52], [1.29, 5.09, 2.94], [7.51, 2.36, 3.9], [9.51, 8.38, 5.61]], "Mg": [[1.35, 4.58, 7.87], [8.45, 5.49, 2.67], [4.49, 2.0, 2.7], [6.58, 10.02, 0.58], [7.17, 0.77, 6.45]], "O": [[9.95, 0.41, 2.57], [8.18, 6.82, 1.2], [0.25, 0.96, 8.76], [4.47, 7.86, 8.23], [7.96, 4.41, 7.33], [0.03, 4.65, 6.51], [4.72, 0.43, 3.79], [6.89, 5.95, 3.8], [4.1, 9.86, 6.52], [8.46, 3.51, 4.74], [1.61, 8.94, 2.33], [2.09, 4.1, 4.2], [5.61, 1.51, 1.02], [0.42, 2.24, 5.86], [5.99, 8.11, 0.17], [10.14, 5.73, 3.64], [3.31, 2.03, 5.74], [4.7, 4.58, 5.09], [5.86, 8.49, 4.93], [2.85, 8.06, 0.12], [2.08, 1.18, 3.8], [8.44, 7.49, 8.7], [4.76, 5.23, 2.19], [5.15, 4.11, 7.86], [3.53, 2.87, 1.08], [8.4, 8.34, 4.23], [7.29, 2.64, 9.6], [1.96, 5.38, 1.19], [4.47, 8.3, 2.5], [8.67, 1.85, 7.36], [8.07, 2.1, 2.23], [8.62, 6.72, 6.03], [3.43, 6.97, 6.12], [2.15, 6.16, 8.62], [6.38, 9.62, 7.55], [8.9, 9.44, 6.93], [10.26, 5.57, 10.04], [2.94, 4.48, 6.74], [4.36, 5.56, 10.06], [5.6, 1.83, 6.93], [2.48, 6.4, 3.66], [3.44, 1.7, 8.68], [0.66, 7.38, 5.78], [6.27, 6.84, 6.7], [1.47, 3.39, 9.4], [2.24, 0.56, 0.32], [0.36, 3.6, 2.1], [10.31, 9.83, 4.88], [4.76, 10.24, 9.61], [1.58, 9.57, 7.13], [2.57, 9.12, 4.59], [7.17, 4.43, 1.44], [9.67, 2.47, 0.19], [7.77, 0.8, 4.63], [0.38, 8.05, 0.05], [6.84, 5.56, 9.21], [5.95, 3.0, 3.46], [8.1, 10.34, 9.62], [7.03, 9.7, 2.44]], "Zr": [[0.11, 0.47, 6.79], [6.22, 6.17, 0.73], [4.07, 5.88, 7.99]]}}, "density": {"method": "The volume that VASP's r²SCAN+rVV10 gave after the learned potential's quench.", "known_error": "It was 4% from the measured density (root mean square) in 45 oxide glasses and dense films.", "g_per_cm3": 3.3}, "thermal_conductivity": {"method": "Calculated by the harmonic theory of Allen and Feldman, in r²SCAN+rVV10 without spin, by our plane-wave PAW DFT code. That relaxed the cell's atoms again at its volume, to 0.003 eV/Å, and found its force constants by perturbation theory, at 500 eV and Γ. They were interpolated to 4×4×4 wavevectors, with the long-ranged forces of the Born charges. A mode's diffusivity sums its couplings to the others by the heat flux, and we gave that sum's delta function a Gaussian's standard deviation of 1.5 meV, which is four spacings of the lower half of the modes. The modes have Bose–Einstein statistics, and the structure is frozen at every temperature. Anharmonicity, the long free paths of sound waves, any electrons' heat and a film's interfaces are left out.", "known_error": "It usually reads low, and it failed its check on films. For about 55 bulk oxide glasses at room temperature, it gave a median 0.8 of the measured value, and 0.65 to 1.1 for eight in ten. About a quarter of those were measured as diffusivities, which we multiplied by our own heat capacities. For 19 oxide and nitride films the median was 0.8 too, but that range was 0.5 to 1.6, and it predicted the changes between one laboratory's films no better than assuming none. In–Zn and In–Ga–Zn oxides read 0.45 to 0.75, and no oxide of Hf or Zr could be checked. Other temperatures are nearly unchecked, and the cold values can be much lower still, as Si₃N₄'s was at 100 K.", "at_300_k_w_per_m_k": 1.4, "along_x_y_and_z_at_300_k_w_per_m_k": [1.38, 1.51, 1.32], "by_temperature_w_per_m_k": {"100 K": 0.536, "150 K": 0.854, "200 K": 1.1, "250 K": 1.27, "300 K": 1.4, "400 K": 1.57, "500 K": 1.66, "600 K": 1.72}}, "dielectric_response": {"method": "Perturbation theory in r²SCAN+rVV10 by our DFT code, on a shifted 2×2×2 mesh, with the ions' part from the harmonic modes at Γ. One soft mode can dominate that part in a cell.", "known_error": "These weren't themselves checked against measurements. In 356 oxide cells both constants were a median 2% above those of a method in VASP, whose static constant erred by about 25% against measured oxides. That one was 1.6 to 1.8 times too high for five of nine films with much La or Zr, and only 0.4 to 0.6 of the four highest measured constants, those of Nb₂O₅, SrTa₂O₆, LaLuO₃ and a bismuth borate.", "electronic_dielectric_constant": 2.94, "static_dielectric_constant": 9.36, "mean_born_charges_e": {"Al": 2.75, "Mg": 2.03, "O": -1.89, "Zr": 4.48}}, "run_times": ["r²SCAN+rVV10 relaxation, perturbation theory with a field and Allen–Feldman sums in our DFT code (99 atoms): 338 s on 16 vCPUs (AMD EPYC)."]}